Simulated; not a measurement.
{"material": "amorphous SiO₂/largely crystalline HfO₂ with an oxide layer of 75% B and 25% Zr", "family": "dipole layers between amorphous silica and largely crystalline hafnia", "design": {"dopant": "B", "codopant": "Zr", "share": 25}, "added_cations_1e14_per_cm2": {"B": 5.44, "Zr": 1.81}, "method": "Learned potentials made this structure. NEP89 quenched the two films, and PET-MAD relaxed them, and then, with every mass set to 25 u, melted the middle of the stack at 5000 K, held it at 3200 K for 4.5 ps, cooled it to 1400 K in 9 ps and then to 100 K, and relaxed it. r²SCAN at 500 eV (PAW, Γ point, dipole correction) then relaxed it for up to 12 steps, towards 0.12 eV/Å. Atoms tagged 0 stayed where the potentials put them, and those tagged 2 moved as one body. The undoped stacks' and crystalline oxides' values were calculated beforehand in the DFT code, with the same PAW files. A threshold shift is the vacuum step of a blank, which is the same stack with a layer of HfO₂, less this stack's.", "check_against_measurements": "This method missed its check: for six elements, differences between mean shifts were 0.32 V off, where 0.25 was allowed and predicting no change gives 0.44. That supports a large change's direction, and not its size. The other quantities are unchecked. No measured shift was compared for B. No measured shift was compared for Zr.", "limits": "There is no silicon channel, gate metal or fixed charge, and the layer was put at the interface by hand. The potentials have no explicit long-range electrostatics. PET-MAD's energies favour large dipoles more than r²SCAN's do, so it probably exaggerates differences between layers. The slab's free faces can set its gap. The melt's height is fixed by an assumed volume for each oxide, which the added thickness mostly repeats.", "note": "This is one small glass. Its step scatters from glass to glass by 0.6 to 1.2 V, depending on the layer, so only the mean of many is a prediction. A state's shares are as the DFT code divides it among the atoms, and another division would give other shares.", "zero_of_the_shifts": "The blank only adds HfO₂ to HfO₂, which should shift nothing, yet its vacuum step lies 0.26 ± 0.05 V from that of the stack with no layer, for an unknown cause. So the zero of these shifts is unsure by about that much, and those from the blank were mostly more negative than the measured ones. This layer's mean shift is negative from the blank and positive from the stack with no layer, so the calculation doesn't show which way it moves a threshold.", "threshold_shift_of_all_cells_V": {"mean": -0.006, "standard_error": 0.083, "cells": 126, "mean_from_the_stack_with_no_layer": 0.252}, "r2SCAN": {"vacuum_step_hafnia_less_silica_eV": -1.594, "slab_gap_eV": 4.186, "highest_filled_state_shares": {"Si": 0.0, "O": 0.94, "Hf": 0.05, "B": 0.02, "Zr": 0.0}, "lowest_empty_state_shares": {"Si": 0.0, "O": 0.33, "Hf": 0.24, "B": 0.0, "Zr": 0.42}, "threshold_shift_V": -0.428, "largest_force_left_eV_per_angstrom": 0.083, "dopants": {"B": {"effective_coordination_number": 3.13, "oxygen_bond_angstrom": 1.386, "share_of_its_oxygens_on_Si": 0.11, "share_of_its_oxygens_on_Hf": 0.89}, "Zr": {"effective_coordination_number": 4.77, "oxygen_bond_angstrom": 2.061, "share_of_its_oxygens_on_Si": 0.45, "share_of_its_oxygens_on_Hf": 0.73}}, "Si_O_Si_bridges": 42, "oxygens_on_one_Si": 12, "O_O_bonds": 0}, "structure_from_the_learned_potentials": {"cell_angstrom": [10.5, 10.5, 29.0], "elements": "Si O Si O Si O Si Si O O O Si O Si O O O Si O O O O Si O Si O O O O Si O O O O O O Si Si Si Si Si O O O O O Si O O O O O O O O O Si O O O Si Si O O O Si O Si O O Si Si O O Hf Hf O O Hf O Hf O O O O Hf Hf O Hf O Hf O O Hf O O O O O Hf O Hf O O O O Hf O O O O Hf O O Hf O O Hf Hf O O Hf O Hf Hf O Hf O O O Hf O O O Hf O O O O O O Hf Hf O O O O B B O B O O O B O O O Zr B O O O B Zr", "tags": "010100001111110111111101100110010010111010000111100000100001010011010010121221122121122112221112211121211111221211112211122212121221221222121222111111111111111111111", "positions_angstrom": [[3.743, 9.258, 7.419], [5.002, 3.157, 11.299], [0.996, 9.025, 6.577], [2.991, 1.685, 10.45], [5.669, 6.847, 7.585], [3.729, 0.395, 7.632], [1.188, 6.043, 6.258], [9.689, 3.949, 6.026], [7.455, 9.058, 12.265], [3.93, 6.217, 17.788], [9.728, 4.051, 12.611], [8.706, 1.457, 9.468], [1.895, 6.888, 10.038], [2.625, 5.698, 10.907], [6.398, 7.084, 9.01], [5.869, 7.208, 13.332], [2.986, 2.542, 12.858], [8.35, 2.492, 16.306], [0.192, 4.613, 10.102], [8.726, 0.454, 10.716], [9.366, 2.745, 15.116], [0.688, 2.366, 11.408], [3.985, 4.706, 6.379], [5.396, 1.298, 13.124], [2.078, 1.687, 11.805], [5.349, 4.508, 5.454], [6.988, 3.467, 7.287], [8.87, 2.88, 10.235], [1.727, 0.316, 12.584], [10.188, 5.199, 8.692], [9.614, 4.097, 7.654], [9.96, 9.288, 12.226], [8.946, 6.193, 8.977], [3.477, 3.138, 6.618], [1.607, 5.553, 12.219], [4.702, 2.614, 8.699], [4.616, 2.675, 12.805], [7.337, 7.517, 12.788], [3.925, 2.988, 10.077], [4.295, 1.884, 7.315], [10.074, 3.509, 11.144], [2.595, 9.152, 6.27], [4.532, 5.652, 7.63], [8.241, 4.316, 5.321], [0.747, 9.041, 8.188], [2.972, 4.332, 10.047], [1.602, 6.677, 13.421], [8.538, 8.522, 9.945], [8.257, 7.226, 14.097], [8.18, 1.117, 6.283], [0.695, 7.567, 5.911], [9.844, 1.242, 8.292], [0.072, 10.287, 6.089], [0.232, 5.026, 5.44], [1.419, 9.39, 10.559], [2.716, 5.594, 5.854], [6.854, 4.629, 6.136], [5.634, 1.477, 6.502], [7.288, 1.22, 8.694], [5.836, 9.987, 14.62], [9.772, 1.103, 6.641], [8.66, 9.465, 11.268], [5.046, 8.304, 7.082], [3.22, 8.6, 8.812], [7.633, 6.61, 11.406], [7.841, 7.05, 9.826], [6.85, 6.189, 6.646], [1.742, 8.385, 9.37], [0.929, 5.877, 7.869], [10.278, 2.436, 5.842], [1.056, 9.428, 12.115], [7.044, 1.832, 7.198], [4.656, 0.172, 18.196], [3.008, 3.087, 21.666], [0.05, 4.129, 14.449], [1.759, 6.578, 23.252], [5.862, 4.833, 23.676], [5.051, 7.705, 16.345], [0.244, 1.342, 18.445], [0.612, 4.829, 23.679], [1.759, 3.081, 23.252], [0.878, 10.05, 19.407], [8.257, 3.08, 21.667], [9.022, 6.757, 17.85], [3.178, 3.291, 17.157], [9.671, 8.329, 22.148], [7.009, 3.081, 23.253], [0.847, 3.177, 17.446], [3.368, 3.2, 19.346], [0.615, 8.329, 23.673], [4.421, 8.333, 22.148], [5.536, 10.082, 21.863], [1.117, 6.845, 18.685], [9.388, 6.931, 15.677], [7.997, 0.9, 16.189], [0.614, 1.331, 23.675], [8.256, 6.584, 21.666], [4.353, 1.362, 20.082], [9.521, 4.836, 19.904], [0.194, 8.573, 18.226], [3.055, 4.834, 23.625], [5.005, 9.645, 16.375], [0.285, 6.577, 21.863], [1.105, 0.419, 16.84], [3.135, 10.095, 15.77], [9.402, 1.513, 20.048], [2.945, 10.17, 19.491], [9.343, 8.351, 19.949], [0.287, 3.081, 21.862], [3.006, 10.08, 21.665], [4.965, 5.398, 15.834], [9.672, 4.829, 22.149], [5.255, 2.614, 18.302], [1.764, 3.506, 15.247], [7.741, 9.711, 19.606], [10.029, 5.084, 16.253], [8.306, 1.334, 23.624], [1.758, 10.079, 23.25], [7.944, 6.487, 19.57], [2.339, 9.093, 17.728], [8.929, 2.676, 17.856], [9.672, 1.332, 22.149], [5.864, 1.331, 23.678], [7.008, 6.582, 23.251], [5.112, 3.346, 16.229], [3.056, 8.331, 23.623], [3.042, 6.441, 19.498], [3.056, 1.333, 23.618], [6.696, 1.079, 19.422], [8.303, 4.832, 23.621], [4.421, 4.832, 22.149], [4.266, 4.881, 20.09], [8.307, 8.332, 23.625], [8.256, 10.083, 21.667], [0.167, 5.044, 18.291], [5.535, 3.082, 21.864], [3.006, 6.582, 21.666], [5.864, 8.334, 23.675], [1.882, 4.622, 19.314], [0.283, 10.08, 21.863], [6.739, 8.066, 19.677], [4.424, 1.331, 22.147], [7.01, 10.082, 23.254], [5.535, 6.583, 21.861], [7.07, 3.45, 16.256], [3.996, 6.031, 11.699], [7.02, 4.746, 19.373], [2.163, 10.055, 16.686], [1.93, 3.287, 16.57], [2.878, 6.451, 14.369], [5.485, 0.757, 14.374], [7.004, 9.612, 17.42], [5.118, 1.505, 15.498], [10.429, 8.417, 16.247], [8.039, 10.409, 17.098], [5.002, 3.79, 13.93], [9.119, 10.249, 18.006], [1.666, 8.2, 12.94], [4.58, 5.837, 13.619], [4.639, 6.463, 16.67], [0.266, 6.258, 14.24], [2.023, 1.679, 19.319], [3.74, 8.339, 19.996], [5.298, 1.268, 18.925], [7.781, 2.932, 19.589]]}, "structure_after_r2SCAN": {"cell_angstrom": [10.5, 10.5, 29.0], "elements": "Si O Si O Si O Si Si O O O Si O Si O O O Si O O O O Si O Si O O O O Si O O O O O O Si Si Si Si Si O O O O O Si O O O O O O O O O Si O O O Si Si O O O Si O Si O O Si Si O O Hf Hf O O Hf O Hf O O O O Hf Hf O Hf O Hf O O Hf O O O O O Hf O Hf O O O O Hf O O O O Hf O O Hf O O Hf Hf O O Hf O Hf Hf O Hf O O O Hf O O O Hf O O O O O O Hf Hf O O O O B B O B O O O B O O O Zr B O O O B Zr", "tags": "010100001111110111111101100110010010111010000111100000100001010011010010121221122121122112221112211121211111221211112211122212121221221222121222111111111111111111111", "positions_angstrom": [[3.743, 9.258, 7.419], [4.925, 3.211, 11.2], [0.996, 9.025, 6.577], [2.765, 1.843, 10.429], [5.669, 6.847, 7.585], [3.729, 0.395, 7.632], [1.188, 6.043, 6.258], [9.689, 3.949, 6.026], [7.405, 9.134, 12.16], [3.665, 6.301, 17.516], [9.405, 4.343, 12.458], [8.713, 1.454, 9.457], [1.816, 6.932, 10.033], [2.553, 5.72, 10.853], [6.398, 7.084, 9.01], [5.685, 7.39, 13.154], [3.101, 2.4, 12.899], [8.252, 2.555, 16.034], [0.22, 4.593, 10.075], [8.818, 0.451, 10.696], [9.285, 2.804, 14.857], [0.662, 2.693, 11.838], [3.985, 4.706, 6.379], [5.61, 1.41, 12.978], [2.005, 1.787, 11.884], [5.349, 4.508, 5.454], [6.988, 3.467, 7.287], [8.9, 2.864, 10.23], [1.544, 0.394, 12.548], [10.188, 5.199, 8.692], [9.614, 4.097, 7.654], [9.94, 9.174, 12.172], [8.946, 6.193, 8.977], [3.477, 3.138, 6.618], [1.538, 5.572, 12.173], [4.702, 2.614, 8.699], [4.683, 2.703, 12.71], [7.188, 7.605, 12.67], [3.825, 3.042, 10.013], [4.295, 1.884, 7.315], [9.988, 3.623, 11.165], [2.595, 9.152, 6.27], [4.532, 5.652, 7.63], [8.241, 4.316, 5.321], [0.747, 9.041, 8.188], [2.922, 4.408, 9.932], [1.566, 6.732, 13.352], [8.533, 8.538, 9.877], [8.05, 7.225, 13.982], [8.18, 1.117, 6.283], [0.695, 7.567, 5.911], [9.844, 1.242, 8.292], [0.072, 10.287, 6.089], [0.232, 5.026, 5.44], [1.427, 9.461, 10.531], [2.716, 5.594, 5.854], [6.854, 4.629, 6.136], [5.634, 1.477, 6.502], [7.288, 1.22, 8.694], [5.781, 10.004, 14.417], [9.772, 1.103, 6.641], [8.664, 9.458, 11.21], [5.046, 8.304, 7.082], [3.22, 8.6, 8.812], [7.557, 6.659, 11.355], [7.838, 7.066, 9.791], [6.85, 6.189, 6.646], [1.736, 8.424, 9.369], [0.929, 5.877, 7.869], [10.278, 2.436, 5.842], [1.021, 9.453, 12.074], [7.044, 1.832, 7.198], [4.504, 0.231, 17.94], [2.778, 3.144, 21.396], [-0.066, 4.215, 14.194], [1.53, 6.636, 22.982], [5.633, 4.891, 23.406], [4.935, 7.765, 16.172], [0.089, 1.4, 18.181], [0.383, 4.887, 23.409], [1.53, 3.139, 22.982], [0.713, 10.107, 19.158], [8.028, 3.138, 21.397], [8.85, 6.775, 17.603], [3.048, 3.348, 16.909], [9.442, 8.387, 21.878], [6.78, 3.139, 22.983], [0.712, 3.217, 17.168], [3.186, 3.253, 19.083], [0.385, 8.387, 23.403], [4.192, 8.391, 21.878], [5.307, 10.14, 21.593], [0.908, 6.88, 18.438], [9.248, 6.977, 15.486], [7.899, 0.965, 15.909], [0.385, 1.389, 23.405], [8.027, 6.642, 21.396], [4.173, 1.416, 19.815], [9.304, 4.867, 19.642], [0.042, 8.632, 17.976], [2.826, 4.892, 23.354], [4.864, 9.709, 16.139], [0.056, 6.635, 21.593], [0.96, 0.464, 16.595], [2.992, 10.135, 15.514], [9.205, 1.553, 19.778], [2.768, 10.219, 19.223], [9.161, 8.406, 19.683], [0.058, 3.139, 21.592], [2.776, 10.138, 21.395], [4.936, 5.454, 15.716], [9.442, 4.887, 21.879], [5.122, 2.671, 18.074], [1.661, 3.595, 14.988], [7.584, 9.789, 19.327], [9.885, 5.111, 16.008], [8.077, 1.392, 23.354], [1.529, 10.137, 22.98], [7.747, 6.553, 19.299], [2.173, 9.128, 17.465], [8.803, 2.739, 17.596], [9.443, 1.39, 21.879], [5.634, 1.389, 23.408], [6.778, 6.64, 22.981], [5.012, 3.381, 16.025], [2.827, 8.389, 23.353], [2.816, 6.496, 19.237], [2.826, 1.391, 23.348], [6.527, 1.134, 19.178], [8.074, 4.89, 23.351], [4.192, 4.89, 21.879], [4.056, 4.94, 19.818], [8.078, 8.39, 23.354], [8.026, 10.141, 21.397], [-0.023, 5.067, 18.038], [5.306, 3.14, 21.594], [2.777, 6.64, 21.396], [5.635, 8.392, 23.405], [1.679, 4.656, 19.054], [0.054, 10.138, 21.593], [6.568, 8.149, 19.385], [4.194, 1.389, 21.877], [6.78, 10.139, 22.984], [5.306, 6.641, 21.591], [6.967, 3.501, 16.012], [3.921, 6.036, 11.646], [6.817, 4.816, 19.082], [2.01, 10.094, 16.424], [1.803, 3.353, 16.308], [2.818, 6.451, 14.313], [5.532, 0.8, 14.197], [6.862, 9.696, 17.138], [5.061, 1.522, 15.302], [10.248, 8.499, 16.02], [7.91, 10.475, 16.818], [4.993, 3.858, 13.811], [8.974, 10.312, 17.739], [1.72, 8.253, 12.872], [4.543, 5.91, 13.545], [4.499, 6.528, 16.488], [0.179, 6.377, 14.098], [1.843, 1.732, 19.081], [3.542, 8.391, 19.74], [5.14, 1.32, 18.684], [7.601, 3.015, 19.307]]}, "run_times": ["melt and quench of 2 cells with the learned potential PET-MAD, 64 runs (165 atoms): 2,003 to 8,393 s each on 4 vCPUs (AMD EPYC, Intel Xeon).", "r²SCAN relaxation, 128 runs (165 atoms): 113 to 844 s each on 16 vCPUs (AMD EPYC, Intel Xeon).", "HSE06 single point, 4 runs (165 atoms): 447 to 680 s each on 16 vCPUs (AMD EPYC, Intel Xeon)."]}